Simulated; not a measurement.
{"formula": "Na3POS3", "space_group": "Cmc2_1", "property": "dielectric response", "method": {"name": "r²SCAN perturbation theory, at 0 K", "program": "dft", "known_error": "In our tests against measurements, in r²SCAN, electronic permittivities of main-group and closed-shell compounds were typically 4% too high (65 crystals), and static ones under 20 were 4% off (85, mostly measured at room temperature)."}, "notes": ["The indices and the reflectance, at normal incidence, hold well below the gap and above the vibrations, and the polarisability is by Clausius and Mossotti's relation. A single permittivity is a mean over directions, and the single index and the reflectance follow from the mean electronic permittivity. The principal indices are listed lowest first, and the birefringence is their spread.", "Tensors have x along a and y in the plane of a and b, and a Born tensor is that of the atom at its site's listed position, with a row for each direction of the field. An element's sites are numbered in the structure's order.", "The listed frequencies are harmonic, at Γ and transverse, with each degenerate set given once. Stability away from Γ wasn't calculated.", "The static permittivity is for a cell that keeps its shape, so it leaves out any part from a piezoelectric strain.", "The remaining notes are on the crystal's structure and ground state.", "The gap in r²SCAN is typically 20 to 30% too narrow, by our tests."], "structure": {"cell": {"a": 9.51, "b": 11.568, "c": 5.89}, "sites": [["Na", "4a", 0, 0.1293, 0], ["Na", "8b", 0.202, 0.3825, 0.0459], ["P", "4a", 0, 0.2942, 0.4355], ["O", "4a", 0, 0.3033, 0.1765], ["S", "4a", 0, 0.1199, 0.5208], ["S", "8b", 0.1792, 0.3674, 0.5626]], "relaxed_in": "r²SCAN", "starting_structure": "a measured one from the Crystallography Open Database"}, "values": {"static_permittivity": 7.79, "electronic_permittivity": 3.3, "ionic_permittivity": 4.5, "refractive_index": 1.82, "principal_refractive_indices": [1.71, 1.858, 1.874], "birefringence": 0.164, "reflectance_below_the_gap": 0.084, "electronic_polarisability_Å3_per_formula_unit": 16.8, "static_permittivity_tensor": [[9.77, 0, 0], [0, 7.83, 0], [0, 0, 5.78]], "electronic_permittivity_tensor": [[3.51, 0, 0], [0, 3.45, 0], [0, 0, 2.92]], "born_charges_e": [{"site": "Na1", "mean": 1.24, "tensor": [[1.34, 0, 0], [0, 1.15, 0.01], [0, 0.1, 1.22]]}, {"site": "Na2", "mean": 1.09, "tensor": [[1.02, -0.24, -0.02], [-0.12, 1.1, 0.01], [-0.13, -0.06, 1.15]]}, {"site": "P", "mean": 2.8, "tensor": [[3.34, 0, 0], [0, 3.17, 0.1], [0, 0.18, 1.89]]}, {"site": "O", "mean": -1.7, "tensor": [[-1.41, 0, 0], [0, -1.25, 0.15], [0, 0.04, -2.44]]}, {"site": "S1", "mean": -1.59, "tensor": [[-1.24, 0, 0], [0, -2.56, 0.15], [0, 0.11, -0.99]]}, {"site": "S2", "mean": -1.46, "tensor": [[-2.03, -0.48, -0.29], [-0.59, -1.36, -0.2], [-0.25, -0.17, -1.0]]}], "infrared_active_frequencies_cm-1": [62, 73, 83, 94, 99, 113, 116, 131, 134, 152, 158, 158, 164, 164, 169, 188, 190, 228, 232, 237, 246, 248, 253, 297, 304, 396, 397, 422, 467, 468, 535, 538, 576, 1034, 1043], "permittivity_that_each_adds": [0.0, 0.46, 0.28, 0.01, 0.58, 0.0, 0.45, 0.6, 0.03, 0.22, 0.06, 0.65, 0.03, 0.02, 0.07, 0.15, 0.0, 0.16, 0.12, 0.01, 0.0, 0.03, 0.03, 0.0, 0.0, 0.0, 0.0, 0.03, 0.02, 0.0, 0.23, 0.0, 0.21, 0.04, 0.0], "other_optical_frequencies_cm-1": [54, 73, 107, 123, 162, 164, 180, 273, 418, 575], "highest_polar_longitudinal_frequency_cm-1": 1058}, "ground_state": {"method": "r²SCAN", "program": "dft", "energy_above_hull_meV_per_atom": 0, "magnetic_order": "none"}, "notes_on_the_results": {"notes": ["Of the 4.50 that the ions add to the mean permittivity, 0.65 comes from the vibration at 158 cm⁻¹ (kinetic energy 75% Na and 16% S), 0.60 from that at 131 cm⁻¹ (84% Na and 10% S) and 0.58 from that at 99 cm⁻¹ (50% Na and 49% S). The lowest vibration that adds 0.1 or more is at 73 cm⁻¹ (75% Na and 24% S), and adds 0.46. The polar vibrations' mean frequency, weighted by what each adds and taken over inverse squares, is 120 cm⁻¹.", "The lowest optical vibration's kinetic energy is 74% Na and 26% S, and the highest one's 64% O and 36% P."]}, "run_times": {"this_property": ["r²SCAN DFPT Γ-point phonons, permittivity and Born charges with their ground state (16 atoms, 32 k-points, further k-points of its own for the field's response): 33 s on 16 vCPUs (AMD EPYC)."]}}